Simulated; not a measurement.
{"material": "Ba2Bi", "space_group": "I4/mmm (139)", "method": "Plane-wave PAW DFT in our DFT code, on a perfect, fully ordered crystal, which may really be disordered, or stable only at another pressure or temperature. The main method, r²SCAN, relaxed it at 0 K within its space group, and searched its primitive cell for a lower electronic or magnetic state. Its Fermi surface is in r²SCAN, PBEsol, LAK (the meta-GGA of Lebeda, Aschebrock and Kümmel), HSE06 and r²SCAN with spin–orbit coupling, all from that structure and any moments, with no further search. Spin–orbit coupling is left out unless it's named. The interpolated bands were cut into sheets at a row of energies, for a thermal mean at 295 K, and Chambers's formula was summed over the electrons' semiclassical orbits on them, without magnetic breakdown. Except in any section on phonons, the scattering isn't calculated. Every state is assumed to have either the same mean free path λ or the same relaxation time, whose size then cancels from the weak-field Hall coefficient. In r²SCAN, LAK and HSE06 the sheets are the program's coarser ones, since the run with the usual ones failed. The Hall tensors for assumed scattering in r²SCAN, PBEsol, LAK, HSE06 and r²SCAN with spin–orbit coupling, at 295 and 0 K, and any bands' parts of them, come instead from further runs, in which our own code summed the weak-field limit of Chambers's formula over the sheets' triangles, with no orbits. Those sheets were cut at the usual accuracy.", "definitions": "The Hall tensor R is that of E = (R B) × J, and is negative for electrons. Its mean is a third of its trace. The Hall density is 1/|eR|, from that mean, and counts the carriers only for a single round pocket. ρλ is the resistivity times an equal path, and its mean is that of the mean conductivity. The Hall mobility is the size of the mean R over the mean resistivity, so in an anisotropic metal it mixes directions. It's left out where the anisotropy is extreme, or puts it above the mobility for every choice of axes. The ballistic conductance is per area of the named plane. x lies along a, y in the plane of a and b, and z at right angles to both.", "tests": "Our tests, as shares of a Hall tensor's largest component (or of 0.5e-10 m³/C, if that is more), for assumed scattering: in the main method, finer meshes and sheets moved about 4,000 metals' tensors at 0 K by a median 0.3%, about one in 100 by over 10%, and the worst by 56%. Our own sum over the triangles stands in for the orbits where the usual sheets failed, where ρλ differs over tenfold between directions, or where the tensors at 0 and 295 K lie very far apart. In PBEsol, VASP with BoltzTraP2 repeated 131 cells of up to 8 atoms within a median 2.5% for equal paths and 5% for equal times, though a tenth were over about 20% off, and the worst 73%. The finer settings moved the mean transverse magnetoresistance at 100 T nm by a median 0.3% of itself and up to 20%, where it's over 0.001%. HSE06's k-mesh is twice as coarse as the others', and neither it nor the phonons' meshes were tested.", "lab_check": "Our Hall coefficients missed their lab check, which was fixed beforehand for equal paths. In 15 nonmagnetic compounds at room temperature, two of them silicides and none an aluminide, the main method's differed from the measured ones by a median 59%, with one sign wrong, and 5 of 14 elements' signs were wrong too. For equal times the compounds' differed by 57%, with no sign wrong. With the phonons' own scattering they differed by 39%, with no sign wrong, in the 14 that gave a value. Most of the measurements are of films or were read off figures, and three doubtful ones were left out. Other studies of three of our worst misses, which we looked for only afterwards, differ from those used by up to tenfold and lie nearer to ours, so these figures may overstate our errors up to twofold.", "series": ["The Ba–Bi system: Hall coefficients"], "doubts": ["Dispersion may matter to its structure, and was left out, so any weakly bound layers or chains may lie too far apart.", "Some of these results are doubtful; see the notes after them."], "with_the_phonons'_scattering": "Its phonons weren't calculated, so its stability is unchecked too.", "Hall_coefficient_at_295_K_for_assumed_scattering_1e-10_m3_C": {"r²SCAN": {"equal_mean_free_paths": {"field along a": -13.4, "field along c": -1.95, "mean": -9.6}, "equal_relaxation_times": {"field along a": 20.6, "field along c": -4.84, "mean": 12.1}}, "PBEsol": {"equal_mean_free_paths": {"field along a": -10.8, "field along c": 0.466, "mean": -7.03}, "equal_relaxation_times": {"field along a": 14.5, "field along c": -11.1, "mean": 5.98}}, "LAK": {"equal_mean_free_paths": {"field along a": -18.9, "field along c": -3.27, "mean": -13.7}, "equal_relaxation_times": {"field along a": 14.7, "field along c": -4.14, "mean": 8.44}}, "HSE06": {"equal_mean_free_paths": {"field along a": -10.2, "field along c": 0.136, "mean": -6.74}, "equal_relaxation_times": {"field along a": 26.3, "field along c": -2.36, "mean": 16.8}}, "r²SCAN with spin–orbit coupling": {"equal_mean_free_paths": {"field along a": -32.0, "field along c": -1.9, "mean": -22.0}, "equal_relaxation_times": {"field along a": 4.75, "field along c": -7.34, "mean": 0.723}}}, "its_mean_for_equal_paths": {"sign": "All 5 methods with a value have it negative, though they share that assumption.", "range_across_methods_1e-10_m3_C": 15.3, "as_percent_of_their_mean_size": 130.0, "equal_times_give_the_opposite_sign_in": ["r²SCAN", "PBEsol", "LAK", "HSE06", "r²SCAN with spin–orbit coupling"]}, "by_band_in_r²SCAN_for_equal_paths": {"about": "The bands near the Fermi level, upwards in energy, but for those with next to no part. Two that a screw axis sticks together on a face of the zone count as one.", "bands": [{"percent_of_the_conductivity": 51.7, "part_of_the_mean_Hall_coefficient_1e-10_m3_C": 64.3}, {"percent_of_the_conductivity": 48.3, "part_of_the_mean_Hall_coefficient_1e-10_m3_C": -73.9}]}, "magnetoresistance": {"about": "The rise of the resistivity in a field, in % and to no finer than 0.001, for equal paths. It depends only on the field times the path. A mean is over fields and currents along x, y and z. These values have no lab check.", "transverse_mean": {"r²SCAN": {"100 T nm": 4.9, "1000 T nm": 110.0}, "PBEsol": {"100 T nm": 4.1, "1000 T nm": 100.0}, "LAK": {"100 T nm": 4.9, "1000 T nm": 110.0}, "HSE06": {"100 T nm": 5.6, "1000 T nm": 120.0}, "r²SCAN with spin–orbit coupling": {"100 T nm": 5.2, "1000 T nm": 120.0}}, "longitudinal_mean": {"r²SCAN": {"100 T nm": 2.8, "1000 T nm": 31.0}, "PBEsol": {"100 T nm": 2.4, "1000 T nm": 32.0}, "LAK": {"100 T nm": 2.7, "1000 T nm": 30.0}, "HSE06": {"100 T nm": 3.4, "1000 T nm": 37.0}, "r²SCAN with spin–orbit coupling": {"100 T nm": 3.0, "1000 T nm": 33.0}}, "in_r²SCAN_at_100_T_nm": {"field along x": {"current along x": 2.3, "current along y": 3.0, "current along z": 3.9}, "field along y": {"current along x": 3.0, "current along y": 2.3, "current along z": 3.9}, "field along z": {"current along x": 8.0, "current along y": 8.0, "current along z": 3.6}}}, "Fermi_surface": {"r²SCAN": {"rho_lambda_1e-16_ohm_m2": {"along a": 39.7, "along c": 629.0, "mean": 57.8}, "mean_speed_1e5_m_s": 3.76, "ballistic_conductance_1e15_S_m2": {"(001)": 0.0315, "(100)": 0.169, "(110)": 0.153, "(101)": 0.163, "(111)": 0.151}}, "PBEsol": {"rho_lambda_1e-16_ohm_m2": {"along a": 38.1, "along c": 210.0, "mean": 52.3}, "mean_speed_1e5_m_s": 3.08, "ballistic_conductance_1e15_S_m2": {"(001)": 0.0564, "(100)": 0.179, "(110)": 0.166, "(101)": 0.173, "(111)": 0.164}}, "LAK": {"rho_lambda_1e-16_ohm_m2": {"along a": 39.6, "along c": 732.0, "mean": 57.9}, "mean_speed_1e5_m_s": 3.88, "ballistic_conductance_1e15_S_m2": {"(001)": 0.0292, "(100)": 0.169, "(110)": 0.153, "(101)": 0.163, "(111)": 0.151}}, "HSE06": {"rho_lambda_1e-16_ohm_m2": {"along a": 44.6, "along c": 682.0, "mean": 64.8}, "mean_speed_1e5_m_s": 4.06, "ballistic_conductance_1e15_S_m2": {"(001)": 0.0277, "(100)": 0.15, "(110)": 0.137, "(101)": 0.144, "(111)": 0.135}}, "r²SCAN with spin–orbit coupling": {"rho_lambda_1e-16_ohm_m2": {"along a": 43.2, "along c": 639.0, "mean": 62.7}, "mean_speed_1e5_m_s": 3.54, "ballistic_conductance_1e15_S_m2": {"(001)": 0.0305, "(100)": 0.155, "(110)": 0.141, "(101)": 0.15, "(111)": 0.139}}}, "at_0_K": {"Hall_coefficient_1e-10_m3_C": {"r²SCAN": {"equal_mean_free_paths": {"field along a": -5.92, "field along c": -3.64, "mean": -5.16}, "equal_relaxation_times": {"field along a": 24.0, "field along c": -4.4, "mean": 14.5}}, "PBEsol": {"equal_mean_free_paths": {"field along a": -12.1, "field along c": 2.09, "mean": -7.38}, "equal_relaxation_times": {"field along a": 18.1, "field along c": -10.6, "mean": 8.56}}, "LAK": {"equal_mean_free_paths": {"field along a": -11.2, "field along c": -4.5, "mean": -8.95}, "equal_relaxation_times": {"field along a": 10.4, "field along c": -3.94, "mean": 5.63}}, "HSE06": {"equal_mean_free_paths": {"field along a": -7.69, "field along c": 0.887, "mean": -4.83}, "equal_relaxation_times": {"field along a": 30.6, "field along c": -1.32, "mean": 19.9}}, "r²SCAN with spin–orbit coupling": {"equal_mean_free_paths": {"field along a": -10.9, "field along c": 2.99, "mean": -6.27}, "equal_relaxation_times": {"field along a": -8.97, "field along c": -5.27, "mean": -7.74}}}, "largest_change_of_a_component_with_finer_meshes_and_sheets_in_r²SCAN": {"equal_mean_free_paths": {"1e-10_m3_C": 0.073, "percent_of_the_largest_component": 1.2}, "equal_relaxation_times": {"1e-10_m3_C": 0.14, "percent_of_the_largest_component": 0.6}}}, "copper_calculated_likewise": {"Hall_coefficient_at_295_K_1e-10_m3_C": {"with_the_phonons'_scattering": {"r²SCAN": -0.399, "PBEsol": -0.389, "RPBE": -0.477}, "equal_mean_free_paths": {"r²SCAN": -0.357, "PBEsol": -0.358, "LAK": -0.35, "HSE06": -0.375}, "equal_relaxation_times": {"r²SCAN": -0.452, "PBEsol": -0.453, "LAK": -0.444, "HSE06": -0.472}}, "transverse_magnetoresistance_at_100_T_nm_percent": {"r²SCAN": 0.027, "PBEsol": 0.027, "LAK": 0.027, "HSE06": 0.028}}, "structure_in_r²SCAN": {"conventional_cell": {"lengths_A": [5.3243, 5.3243, 19.2608], "angles_deg": [90.0, 90.0, 90.0]}, "primitive_vectors_A": [[-2.6622, 2.6622, 9.6304], [2.6622, -2.6622, 9.6304], [2.6622, 2.6622, -9.6304]], "fractional_sites": [["Ba", 0.5, 0.0, 0.5], ["Ba", 0.0, 0.5, 0.5], ["Ba", 0.1795, 0.1795, 0.0], ["Ba", 0.8205, 0.8205, 0.0], ["Bi", 0.3657, 0.3657, 0.0], ["Bi", 0.6343, 0.6343, 0.0]]}, "notes_on_the_results": {"doubts": ["The mean Hall coefficient's sign depends on the scattering: r²SCAN's for equal paths is the opposite of that for equal times, and so may be wrong.", "In r²SCAN its bands' parts of the mean Hall coefficient for equal paths nearly cancel, so unequal scattering could change even its sign.", "In r²SCAN its ρλ differs 16-fold between directions, so a polycrystal's Hall coefficient can lie far from this mean."]}, "run_times": ["r²SCAN relaxation of the crystal, with a search for lower electronic states, in our DFT code (6 atoms): 1,007 s on 32 vCPUs (AMD EPYC 9755).", "r²SCAN Fermi sheets at 295 K, with their orbits in a magnetic field, in our DFT code, in which at least one calculation stopped for want of memory: 112 s on 16 vCPUs (Intel Xeon).", "r²SCAN Fermi sheets at 295 K, with their orbits in a magnetic field, in our DFT code (6 atoms): 49 s on 16 vCPUs (AMD EPYC).", "r²SCAN Fermi sheets at 0 K, with their orbits in a magnetic field, in our DFT code, 2 runs (6 atoms): 37 to 176 s each on 16 vCPUs (AMD EPYC, Intel Xeon).", "PBEsol Fermi sheets at 295 K, with their orbits in a magnetic field, in our DFT code (6 atoms): 297 s on 16 vCPUs (Intel Xeon).", "PBEsol Fermi sheets at 0 K, with their orbits in a magnetic field, in our DFT code (6 atoms): 27 s on 16 vCPUs (AMD EPYC).", "LAK Fermi sheets at 295 K, with their orbits in a magnetic field, in our DFT code, in which at least one calculation stopped for want of memory: 69 s on 16 vCPUs (Intel Xeon).", "LAK Fermi sheets at 295 K, with their orbits in a magnetic field, in our DFT code (6 atoms): 99 s on 16 vCPUs (Intel Xeon).", "LAK Fermi sheets at 0 K, with their orbits in a magnetic field, in our DFT code (6 atoms): 86 s on 16 vCPUs (Intel Xeon).", "HSE06 Fermi sheets at 295 K, with their orbits in a magnetic field, in our DFT code, in which at least one calculation stopped for want of memory: 165 s on 16 vCPUs (Intel Xeon).", "HSE06 Fermi sheets at 295 K, with their orbits in a magnetic field, in our DFT code (6 atoms): 86 s on 16 vCPUs (Intel Xeon).", "HSE06 Fermi sheets at 0 K, with their orbits in a magnetic field, in our DFT code (6 atoms): 81 s on 16 vCPUs (Intel Xeon).", "r²SCAN with spin–orbit coupling Fermi sheets at 295 K, with their orbits in a magnetic field, in our DFT code (6 atoms): 166 s on 16 vCPUs (AMD EPYC).", "r²SCAN with spin–orbit coupling Fermi sheets at 0 K, with their orbits in a magnetic field, in our DFT code (6 atoms): 296 s on 16 vCPUs (Intel Xeon).", "r²SCAN Fermi sheets at 295 K, for the sum over their triangles, in our DFT code (6 atoms): 411 s on 16 vCPUs (Intel Xeon).", "PBEsol Fermi sheets at 295 K, for the sum over their triangles, in our DFT code (6 atoms): 153 s on 16 vCPUs (AMD EPYC).", "LAK Fermi sheets at 295 K, for the sum over their triangles, in our DFT code (6 atoms): 302 s on 16 vCPUs (AMD EPYC).", "HSE06 Fermi sheets at 295 K, for the sum over their triangles, in our DFT code (6 atoms): 457 s on 16 vCPUs (AMD EPYC).", "r²SCAN with spin–orbit coupling Fermi sheets at 295 K, for the sum over their triangles, in our DFT code (6 atoms): 781 s on 16 vCPUs (AMD EPYC).", "r²SCAN Fermi sheets at 0 K, for the sum over their triangles, in our DFT code (6 atoms): 54 s on 16 vCPUs (AMD EPYC)."]}